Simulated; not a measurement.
{"formula": "Pd3AgBi", "space_group": "P2_1/m", "property": "relaxed structure and formation energy", "method": {"name": "r²SCAN", "program": "dft", "known_error": "On compounds other than oxides and halides in our tests, it missed measured formation enthalpies by 0.06 eV per atom and volumes by 1.6% on average. Its competing phases and elements may have used any of our builds. Put on one zero, their energies agreed within 0.13 meV per atom in nine of ten, but about one magnetic run in fifty ended in another state."}, "notes": ["A learned potential took the relaxation's first steps, and DFT finished it. No distortion of lower symmetry was looked for, except any that an order of spins or orbitals brings, so the crystal may be unstable against one.", "The values with spin–orbit coupling rest on a further run, with no atom moved. All the others leave it out. In our tests on four compounds of Pb, formation energies lay 0.12 eV per atom below measured enthalpies on average without the coupling, and 0.03 below with it.", "The hull is built from a list of measured and predicted phases of these elements, in the same method. Most of those were relaxed by a learned potential and then loosely by DFT, which in a few left the potential's cell as it was.", "In our tests the cohesive energies of 22 transition metals missed by 0.4 eV per atom on average, and a compound carries its elements' errors in proportion.", "Without spin–orbit coupling, which lowers free atoms of Tl, Pb, Bi and Po, the cohesive energy is too high.", "The states at the Fermi level are averaged over about 0.1 eV.", "A label such as Pd1 counts that element's sites, in the structure's order.", "The formation energy is relative to fcc Pd (ferromagnetic in r²SCAN, unlike the real metal; the moments lower that metal by about 10 meV per Pd atom), fcc Ag and rhombohedral Bi.", "Our list of phases has no other structure of this formula, so none was compared."], "values": {"formation_energy_eV_per_atom": -0.179, "energy_above_hull_meV_per_atom": 24, "cohesive_energy_eV_per_atom": 3.67, "band_gap_eV": 0.0, "states_at_fermi_level_per_eV_per_atom": 0.43, "unenhanced_sommerfeld_coefficient_mJ_per_K2_per_mol_of_atoms": 1.0, "density_g_per_cm3": 12.2, "volume_Å3_per_atom": 17.32, "magnetic_order": "none", "formation_energy_with_spin_orbit_eV_per_atom": -0.134, "band_gap_with_spin_orbit_eV": 0.0, "states_at_fermi_level_with_spin_orbit_per_eV_per_atom": 0.44, "dimensions_of_bonding": 3, "is_polar": false, "nearest_neighbours_Å": {"Pd–Ag": 2.81, "Pd–Bi": 2.86}, "neighbours": {"Pd1": "4 Ag (3 at 2.87 and 1 at 2.94 Å), 5 Pd at 2.87 to 2.99 Å and 3 Bi (2 at 2.88 and 1 at 2.93 Å) [anticuboctahedron]", "Pd2": "3 Ag (1 at 2.81 and 2 at 2.92 Å), 6 Pd at 2.87 to 2.99 Å and 3 Bi (1 at 2.89 and 2 at 2.92 Å) [anticuboctahedron]", "Pd3": "4 Bi (1 at 2.86, 2 at 2.89 and 1 at 2.98 Å), 7 Pd at 2.86 to 2.98 Å and 1 Ag at 2.96 Å [anticuboctahedron]", "Ag": "8 Pd at 2.81 to 2.96 Å, 2 Ag at 2.81 Å and 2 Bi at 2.98 and 3.00 Å [anticuboctahedron]", "Bi": "10 Pd at 2.86 to 2.98 Å and 2 Ag at 2.98 and 3.00 Å [anticuboctahedron]"}, "lowest_mixture_of_other_formulas": [{"formula": "Pd5Bi2", "space_group": "C2/m", "share_of_atoms": 0.467, "formation_energy_eV_per_atom": -0.256, "structure_is_from": "the Materials Project"}, {"formula": "PdAg3", "space_group": "P4/mmm", "share_of_atoms": 0.267, "formation_energy_eV_per_atom": -0.075, "structure_is_by_analogy": true}, {"formula": "Pd3Bi", "space_group": "Pmma", "share_of_atoms": 0.267, "formation_energy_eV_per_atom": -0.239, "structure_is_from": "the Materials Project"}], "energy_above_that_mixture_meV_per_atom": 24}, "structure": {"cell": {"a": 5.114, "b": 4.671, "c": 7.645, "beta": 108.5}, "sites": [["Pd", "2e", 0.0346, 0.25, 0.3974], ["Pd", "2e", 0.4283, 0.25, 0.2004], ["Pd", "2e", 0.8364, 0.25, 0.9951], ["Ag", "2e", 0.6321, 0.25, 0.5873], ["Bi", "2e", 0.2312, 0.25, 0.8016]], "relaxed_in": "r²SCAN", "before_relaxation": {"source": "a calculated one from the Alexandria database", "space_group": "P2_1/m", "cell": {"a": 5.153, "b": 4.719, "c": 7.743, "beta": 108.75}, "sites": [["Pd", "2e", 0.0323, 0.25, 0.3968], ["Pd", "2e", 0.4252, 0.25, 0.2009], ["Pd", "2e", 0.835, 0.25, 0.995], ["Ag", "2e", 0.6319, 0.25, 0.5877], ["Bi", "2e", 0.2331, 0.25, 0.8027]]}}, "notes_on_the_results": {"notes": ["The relaxed crystal is itself among the listed phases, one from Alexandria.", "No lower state came from starting with parallel spins."]}, "run_times": {"relaxation_and_ground_state": ["The learned potential PET-MAD, first guess at the structure, which DFT may not use (10 atoms): 16 s on 4 vCPUs (AMD EPYC).", "r²SCAN single point, 5 runs (10 atoms): from 13 s (60 k-points, spin-polarised) to 31 s (490 k-points) on 4 vCPUs, summing to 1.9 min.", "r²SCAN relaxation (10 atoms, 216 k-points, 5 steps): 22 s on 4 vCPUs (AMD EPYC).", "r²SCAN relaxation (10 atoms, 490 k-points, 5 steps): 4 s on one H100 GPU.", "r²SCAN single point with band energies (10 atoms, 280 k-points, bands at 378 k-points): 3 s on one H100 GPU.", "r²SCAN single point with density of states (10 atoms, 96 k-points, 768-point k-mesh for the density of states): 4 s on one H100 GPU.", "r²SCAN+SOC single point with density of states (10 atoms, 96 k-points, 768-point k-mesh for the density of states): 34 s on 16 vCPUs (AMD EPYC).", "Together these used 19 vCPU-minutes and 11 s of an H100."]}}